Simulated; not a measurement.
{"step": "Ti(C2H5)Br3* → Ti(C2H4)Br3* + H*", "face": "Al₃Ti(110)", "about": "Part of a network of reactions for the thermal atomic layer deposition of Al3Ti on itself. The slab was cut from the crystal at rev-vdW-DF2's lattice (a = 3.833, c = 8.610 Å), and is 8.1 Å thick, with its lowest 57% of atoms held and Al outermost. In rev-vdW-DF2 it had the lowest surface energy of 23 endings of 9 low-index faces that aren't polar, each in its smallest cell, at chemical potentials midway between those of the film's equilibria with its two neighbouring solids. In rev-vdW-DF2's tests of this slab with Cl, CO and an adatom, a finer k-mesh than the energies' moved an energy of adsorption by up to 0.03 eV (1.9%), a wider cell (where the site was the same) by 0.007 eV (0.5%), and more held layers by 0.07 eV (4.5%), where the percentages are of those energies' mean size.", "method": "Plane-wave PAW DFT in our DFT code. rev-vdW-DF2 made the structures and vibrations, from starts that learned potentials proposed, and r²SCAN+rVV10, optB88-vdW and RPBE are single points on those structures. optB88-vdW is close kin to rev-vdW-DF2, so their agreement shows little, and RPBE has no dispersion, so it binds large fragments too weakly. A star marks what is adsorbed. Each fragment is alone in its cell on a clean face, where a film that grows is crowded and rough. Energies are electronic, with no zero-point energy unless they say so. The slab is Al66Ti18, with its lowest 48 atoms held, in a cell of 1.40 nm² by 25 Å, with a dipole correction. Its k-mesh is 2×2 shifted for structures and 3×3 shifted for energies, which are extrapolated from a Gaussian smearing of 0.2 eV. Each energy had a search for lower electronic states. rev-vdW-DF2's also tested for a magnet, and the other methods have spin only where it found one. Wavenumbers are with the slab held still, so by the reduced mass the stretch of a bond to one of its atoms is too low, by up to about half where that atom is much the lighter. Reactants and products are each at their lowest found, and apart, from runs that aren't among those timed here. Atoms count as bonded within 1.22 times the sum of their covalent radii plus 0.1 Å, and hollows of different stacking aren't told apart.", "search": "The learned potential PET-MAD began 18 scans and 40 guesses with the bonds half made, and refined the lowest, which it also tried at 24 other places. Another learned potential climbed from 32 copies of the lowest tops. DFT tried 4 of the lowest paths, and a lower one may exist. Moves between sites and conformers are taken to be faster than the step. One calculator jumped between all these structures, which is the likely cause of any warning on its trajectory's energy.", "known_errors": ["Against 15 barriers of small molecules on Ru, Rh, Ir and NiAl, derived from measurements (three are those of functionals that match molecular beams, one of them RPBE), the mean absolute error was 0.41 eV (46% of the mean size) in rev-vdW-DF2, 0.50 (55%) in r²SCAN+rVV10, 0.35 (39%) in optB88-vdW and 0.16 (18%) in RPBE. On average rev-vdW-DF2 put the 7 from the gas 0.56 eV (77%) too low, the 5 splittings on the surface 0.29 eV (31%) too low and the 3 recombinations 0.28 eV (22%) too high. In rev-vdW-DF2, 29 differences between them of over 0.2 eV (0.87 on average) were 58% off, and 86% had the right sign. So rev-vdW-DF2 missed our pass mark (0.2 eV and 25%, with differences under 50% off and 85% right in sign). RPBE met it. Trends between faces are barely tested. No measured case had a halogen, a precursor or a large ligand, or was on Mo or a silicide.", "In all 26 whole reactions that were checked against tabulated enthalpies (of metal halides, carbonyls and RuO₄), all four methods put the way from the gaseous precursor to the film too far uphill, by a mean 1.6 to 1.9 eV a molecule (47% to 57% of the mean size). Their spread doesn't show this error, and how it's shared among the steps is unknown.", "A random 162 steps were searched again on PET-MAD alone, about three times as hard and from another seed. In rev-vdW-DF2 its top was over 0.1 eV lower (about 14% of a typical barrier) in 24, and that much higher in 11. Only 10 of the lower ones were converged saddles that lead to the products, and those were at most 0.5 eV lower.", "As a test of the program alone, VASP made r²SCAN+rVV10 single points on the same structures for 1099 steps of smaller fragments without spin. Its barriers differed from our DFT code's by a mean 0.004 eV (0.6% of their mean size), and by at most 0.03."], "outcome": "The top is a saddle that was converged on DFT's forces, with a negative curvature along its mode. DFT relaxations from its two sides gave the structures before and after it. Those could stop at 0.05 eV/Å, so either may be a shelf and no true minimum.", "top_above_the_reactants_eV": {"rev-vdW-DF2": 1.47, "r²SCAN+rVV10": 1.51, "optB88-vdW": 1.54, "RPBE": 1.63, "range": "0.16 eV, 10% of their mean size (0.07 eV without RPBE)"}, "reaction_energy_eV": {"rev-vdW-DF2": 0.36, "r²SCAN+rVV10": 0.36, "optB88-vdW": 0.37, "RPBE": 0.52, "range": "0.16 eV, 40% of their mean size (0.01 eV without RPBE)", "signs": "agree"}, "rates": {"about": "By transition-state theory, at kT/h over the highest in free energy of the top and the two sides, with no tunnelling, diffusion or count of equivalent paths. Where two fragments meet, a constant is per site, and is to be multiplied by both coverages. The adsorbate's atoms vibrate harmonically on a rigid slab, with imaginary modes and those under 50 cm⁻¹ raised to that, which understates the entropy of what is loosely bound.", "°C": [200, 300, 400], "forward": {"rev-vdW-DF2_zero_point_change_to_the_top_eV": -0.2, "rev-vdW-DF2_prefactor_over_the_top_at_300_°C_per_s": "2.1e+12", "log10_rate_constant_per_s": {"rev-vdW-DF2": [-1.3, 1.1, 2.8], "r²SCAN+rVV10": [-1.7, 0.8, 2.5], "optB88-vdW": [-2.1, 0.5, 2.3], "RPBE": [-3.0, -0.3, 1.6], "range": [1.7, 1.4, 1.2], "range_without_RPBE": [0.8, 0.6, 0.5]}}, "backward": {"rev-vdW-DF2_zero_point_change_to_the_top_eV": -0.04, "rev-vdW-DF2_prefactor_over_the_top_at_300_°C_per_s": "1.0e+13", "log10_rate_constant_per_s": {"rev-vdW-DF2": [1.6, 3.6, 5.0], "r²SCAN+rVV10": [1.1, 3.3, 4.8], "optB88-vdW": [0.9, 3.0, 4.6], "RPBE": [1.6, 3.6, 5.1], "range": [0.7, 0.6, 0.5], "range_without_RPBE": [0.7, 0.6, 0.4]}}}, "in_rev-vdW-DF2": {"apart": {"Ti(C2H5)Br3*": "Ti to 4 Al and 1 Ti; Br to 1 Al (×3); C to 1 Al", "Ti(C2H4)Br3*": "Ti to 4 Al and 1 Ti; Br to 1 Al (×3); C to 1 Al (×2)", "H*": "H to 2 Al and 1 Ti"}, "along_the_path": {"before": {"eV_against_the_top_on_the_structures_mesh": -1.44, "parting_C8–H10_Å": 1.1, "bonded": "Ti to 4 Al and 1 Ti; Br to 1 Al (×3); C to 1 Al"}, "top": {"eV_against_the_top_on_the_structures_mesh": 0.0, "parting_C8–H10_Å": 1.64, "bonded": "Ti to 4 Al and 1 Ti; Br to 1 Al (×3); C to 1 Al (×2); H to 1 Al"}, "after": {"eV_against_the_top_on_the_structures_mesh": -1.17, "parting_C8–H10_Å": 2.71, "bonded": "Ti to 4 Al and 1 Ti; Br to 1 Al (×3); C to 1 Al (×2); H to 2 Al and 1 Ti"}}, "at_the_top": {"bonds_to_the_slab_Å": {"Ti1–Ti(s)": [2.75], "Ti1–Al(s)": [2.75, 2.99, 3.0, 3.09], "Br2–Al(s)": [2.51], "Br3–Al(s)": [2.55], "Br4–Al(s)": [2.52], "C5–Al(s)": [2.17], "C8–Al(s)": [2.23], "H10–Al(s)": [1.75]}, "own_bonds_Å": {"Ti1–Br2": 2.66, "Ti1–Br3": 2.61, "Ti1–Br4": 2.62, "Ti1–C5": 2.37, "Ti1–H7": 2.14, "C5–C8": 1.51}, "bader_charge_e": -2.34, "bader_charges_e": {"Ti1": 1.16, "Br2": -0.72, "Br3": -0.69, "Br4": -0.7, "C5": -0.64, "C8": -0.39}, "work_function_eV": {"clean": 4.3, "with_it": 4.36}, "d_band_centre_of_the_bonded_atoms_when_clean_eV": 1.23, "largest_move_of_a_slab_atom_Å": 0.16, "wavenumbers_cm-1": "1281i 34 52 63 88 98 111 120 128 133 169 178 221 242 257 280 329 408 521 636 682 931 980 1008 1111 1158 1330 1347 1438 2716 2895 2928 3003", "structure_Å": "Ti1 0.00 0.00 1.50; Br2 1.83 1.64 2.53; Br3 -1.63 1.81 2.46; Br4 1.51 -1.87 2.55; C5 -1.71 -1.54 2.08; H6 -1.51 -2.60 2.34; H7 -1.25 -0.98 2.94; C8 -3.19 -1.28 1.97; H9 -3.49 -0.30 2.37; H10 -3.60 -0.52 0.58; H11 -3.82 -2.03 2.47; Ti(s) 0.22 0.12 -1.23; Al(s) -1.14 -2.04 0.04; Al(s) 1.60 2.24 0.10; Al(s) 1.62 -2.06 0.04; Al(s) -1.17 2.31 0.01; Al(s) -3.90 -2.16 0.05"}}, "run_times": ["a search for a fragment's poses with the learned potential PET-MAD (95 atoms): 562 s on 16 vCPUs (AMD EPYC).", "a search for a step's saddles with the learned potential PET-MAD (95 atoms): 1,510 s on 16 vCPUs (Intel Xeon).", "rev-vdW-DF2 search for a saddle and its ends in our DFT code, with the learned potential PET-MAD choosing the steps, 2 runs (95 atoms): 1,235 to 1,881 s each on 16 vCPUs (Intel Xeon).", "rev-vdW-DF2 relaxation of a slab in our DFT code (84 atoms): 22 s on 16 vCPUs (AMD EPYC).", "rev-vdW-DF2 single point on a slab in our DFT code, with a search for lower electronic states, 3 runs (84 to 95 atoms): 16 to 570 s each on 16 vCPUs (AMD EPYC, Intel Xeon).", "r²SCAN+rVV10 single point on a slab in our DFT code, with a search for lower electronic states, 2 runs (84 to 95 atoms): 87 to 258 s each on 16 vCPUs (AMD EPYC, Intel Xeon).", "optB88-vdW single point on a slab in our DFT code, with a search for lower electronic states, 2 runs (84 to 95 atoms): 23 to 53 s each on 16 vCPUs (AMD EPYC, Intel Xeon).", "RPBE single point on a slab in our DFT code, with a search for lower electronic states, 2 runs (84 to 95 atoms): 21 to 29 s each on 16 vCPUs (AMD EPYC).", "searches for saddles and their ends with a learned potential, and not DFT (95 atoms): 25 s on one shared H100.", "rev-vdW-DF2 force constants of an adsorbate by finite differences in our DFT code, 2 runs (95 atoms): 380 to 413 s each on 16 vCPUs (AMD EPYC)."]}